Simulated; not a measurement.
{"formula": "Na4HgAs2", "space_group": "R-3m", "property": "relaxed structure and formation energy", "method": {"name": "r²SCAN+rVV10", "program": "our DFT code"}, "notes": ["A learned potential took the relaxation's first steps, and DFT finished it. No distortion of lower symmetry was looked for, except any that an order of spins or orbitals brings, so the crystal may be unstable against one.", "The values with spin–orbit coupling rest on a further run, with no atom moved. All the others leave it out. In our tests on six compounds, our DFT code and VASP differed by 0.01 eV per atom on average in the coupling's effect on the formation energy.", "The hull is built from a list of measured and predicted phases of these elements, in the same method. Most of those were relaxed by a learned potential and then loosely by DFT, which in a few left the potential's cell as it was.", "A label such as Na1 counts that element's sites, in the structure's order.", "Our list of phases has no other structure of this formula, so none was compared.", "Without spin–orbit coupling, a narrow gap in r²SCAN+rVV10 of a compound of Sb, Te, Hg or Tl can be too wide as well as too narrow."], "structure": {"cell": {"a": 5.057, "c": 26.174}, "sites": [["Na", "6c", 0, 0, 0.2073], ["Na", "6c", 0, 0, 0.4012], ["Hg", "3a", 0, 0, 0], ["As", "6c", 0, 0, 0.0947]], "relaxed_in": "r²SCAN+rVV10", "before_relaxation": {"source": "a calculated one, made by putting other elements into a structure from the Materials Project or the Crystallography Open Database and relaxing it with the learned potential PET-OMat", "space_group": "R-3m", "cell": {"a": 5.136, "c": 26.585}, "sites": [["Na", "6c", 0, 0, 0.2078], ["Na", "6c", 0, 0, 0.4032], ["Hg", "3a", 0, 0, 0], ["As", "6c", 0, 0, 0.0948]]}}, "values": {"formation_energy_eV_per_atom": -0.495, "energy_above_hull_meV_per_atom": 0, "cohesive_energy_eV_per_atom": 2.12, "band_gap_eV": 0.94, "gap_is_direct": false, "least_direct_gap_eV": 1.1, "density_g_per_cm3": 3.8, "volume_Å3_per_atom": 27.6, "magnetic_order": "none", "formation_energy_with_spin_orbit_eV_per_atom": -0.506, "band_gap_with_spin_orbit_eV": 0.85, "least_direct_gap_with_spin_orbit_eV": 1.02, "dimensions_of_bonding": 3, "is_polar": false, "nearest_neighbours_Å": {"Hg–As": 2.48, "Na–As": 2.95}, "neighbours": {"Na1": "4 As (1 at 2.95 and 3 at 3.03 Å) [NaAs₄ tetrahedron, angles 106 to 113°]", "Na2": "3 As at 3.00 Å [NaAs₃, with angles of 115°]", "Hg": "2 As at 2.48 Å (180° apart)", "As": "1 Hg at 2.48 Å and 7 Na (1 at 2.95, 3 at 3.00 and 3 at 3.03 Å) [AsHgNa₇ cube]"}, "shortest_distances_of_other_pairs_Å": {"Na–Na": 3.29, "Na–Hg": 3.42}, "lowest_mixture_of_other_formulas": [{"formula": "Na5As4", "space_group": "C2/m", "share_of_atoms": 0.459, "formation_energy_eV_per_atom": -0.518, "structure_is_from": "the Materials Project"}, {"formula": "Na3As", "space_group": "P6_3/mmc", "share_of_atoms": 0.327, "formation_energy_eV_per_atom": -0.544, "structure_is_from": "the Materials Project"}, {"formula": "NaHg2", "space_group": "P6/mmm", "share_of_atoms": 0.214, "formation_energy_eV_per_atom": -0.263, "structure_is_from": "the Materials Project"}], "energy_above_that_mixture_meV_per_atom": -24}, "notes_on_the_results": {"notes": ["Through its 4 As, Na1 shares edges with 6 Na, and corners with 12 Na (Na–As–Na 104 to 178°). Through its 3 As, Na2 shares edges with 3 Na, and corners with 12 Na (Na–As–Na 104 to 178°). That count leaves out Hg.", "The formation energy is relative to bcc Na, solid Hg and grey As.", "The relaxed crystal is itself among the listed phases, one built by analogy with a form of Na₄HgP₂.", "No moments survive from a start with parallel spins.", "The band gap is indirect, from the zone-boundary point k = (0, 0, 1.5) to Γ. The least direct gap lies at Γ. Here k is in the reciprocal axes of the conventional cell."], "on_the_method": {"known_error": "On compounds with a large volume per atom in our tests, it missed measured formation enthalpies by 0.06 eV per atom and volumes by 1.7% on average. Its competing phases and elements may have used any of our builds. Put on one zero, their energies agreed within 0.13 meV per atom in nine of ten, but about one magnetic run in fifty ended in another state."}}, "run_times": {"relaxation_and_ground_state": ["Our DFT code, r²SCAN+rVV10 single point, 3 runs (7 atoms): from 4 s (64 k-points) to 12 s (242 k-points) on 4 vCPUs, summing to 21 s.", "Our DFT code, r²SCAN+rVV10 relaxation (7 atoms, 49 k-points, 5 steps): 14 s on 4 vCPUs (Intel Xeon).", "Our DFT code, r²SCAN+rVV10 single point with band energies, 2 runs (7 atoms, 108 k-points): 9 s (bands at 6 k-points) and 17 s (bands at 80 k-points) on 4 vCPUs (Intel Xeon).", "Our DFT code, r²SCAN+rVV10+SOC single point with band energies (7 atoms, 64 k-points, bands at 9 k-points): 6 s on 16 vCPUs (AMD EPYC).", "Together these used 5.7 vCPU-minutes."]}}